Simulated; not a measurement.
{"material": "amorphous SiO₂/largely crystalline HfO₂ with an oxide layer of 50% Be and 50% Cs", "family": "dipole layers between amorphous silica and largely crystalline hafnia", "design": {"dopant": "Cs", "codopant": "Be", "share": 50}, "added_cations_1e14_per_cm2": {"Be": 3.63, "Cs": 3.63}, "method": "Learned potentials made this structure. NEP89 quenched the two films, and PET-MAD relaxed them, and then, with every mass set to 25 u, melted the middle of the stack at 5000 K, held it at 3200 K for 4.5 ps, cooled it to 1400 K in 9 ps and then to 100 K, and relaxed it. r²SCAN at 500 eV (PAW, Γ point, dipole correction) then relaxed it for up to 12 steps, towards 0.12 eV/Å. Atoms tagged 0 stayed where the potentials put them, and those tagged 2 moved as one body. The undoped stacks' and crystalline oxides' values were calculated beforehand in the DFT code, with the same PAW files. A threshold shift is the vacuum step of a blank, which is the same stack with a layer of HfO₂, less this stack's.", "check_against_measurements": "This method missed its check: for six elements, differences between mean shifts were 0.32 V off, where 0.25 was allowed and predicting no change gives 0.44. That supports a large change's direction, and not its size. The other quantities are unchecked. No measured shift was compared for Be. No measured shift was compared for Cs.", "limits": "There is no silicon channel, gate metal or fixed charge, and the layer was put at the interface by hand. The potentials have no explicit long-range electrostatics. PET-MAD's energies favour large dipoles more than r²SCAN's do, so it probably exaggerates differences between layers. The slab's free faces can set its gap. The melt's height is fixed by an assumed volume for each oxide, which the added thickness mostly repeats.", "note": "This is one small glass. Its step scatters from glass to glass by 0.6 to 1.2 V, depending on the layer, so only the mean of many is a prediction. A state's shares are as the DFT code divides it among the atoms, and another division would give other shares.", "zero_of_the_shifts": "The blank only adds HfO₂ to HfO₂, which should shift nothing, yet its vacuum step lies 0.26 ± 0.05 V from that of the stack with no layer, for an unknown cause. So the zero of these shifts is unsure by about that much, and those from the blank were mostly more negative than the measured ones.", "threshold_shift_of_all_cells_V": {"mean": -1.373, "standard_error": 0.101, "cells": 124, "mean_from_the_stack_with_no_layer": -1.105}, "r2SCAN": {"vacuum_step_hafnia_less_silica_eV": -2.871, "slab_gap_eV": 3.067, "highest_filled_state_shares": {"Si": 0.05, "O": 0.95, "Hf": 0.0, "Cs": 0.0, "Be": 0.0}, "lowest_empty_state_shares": {"Si": 0.0, "O": 0.39, "Hf": 0.61, "Cs": 0.0, "Be": 0.0}, "threshold_shift_V": 1.076, "largest_force_left_eV_per_angstrom": 1.14, "dopants": {"Be": {"effective_coordination_number": 2.97, "oxygen_bond_angstrom": 1.551, "share_of_its_oxygens_on_Si": 0.36, "share_of_its_oxygens_on_Hf": 0.73}, "Cs": {"effective_coordination_number": 4.92, "oxygen_bond_angstrom": 3.055, "share_of_its_oxygens_on_Si": 0.7, "share_of_its_oxygens_on_Hf": 0.4}}, "Si_O_Si_bridges": 45, "oxygens_on_one_Si": 7, "O_O_bonds": 0}, "structure_from_the_learned_potentials": {"cell_angstrom": [10.5, 10.5, 29.0], "elements": "Si O O Si O O Si O O O O O O O O O O O Si Si O Si O O O O Si Si O O Si O O Si Si O Si O Si Si O O O O Si Si O O O O O O O Si Si O O O Si Si Si O O Si O O O Si O O O Si O O O O Hf O O O O Hf O O O O Hf O O O O O O Hf O Hf O O Hf O O O O Hf Hf Hf Hf Hf O Hf Hf Hf Hf O Hf Hf Hf O Hf O O O O Hf O Hf O O O O O O O O O O Hf O O Hf O Hf O O Cs Cs O O Be Be Be O Cs Cs O O O Be", "tags": "00100110100011011001000010011011101100100111100001101101110010010111010111121121111211222212122221221222112121112122112211122111221212221122211211111111111111", "positions_angstrom": [[9.808, 4.388, 6.029], [6.827, 3.411, 7.823], [9.918, 9.316, 15.671], [0.954, 9.727, 6.477], [6.502, 7.398, 5.481], [5.012, 6.751, 9.836], [3.038, 4.538, 9.285], [2.878, 5.903, 8.385], [8.529, 7.396, 9.83], [0.759, 0.532, 5.491], [5.803, 4.938, 6.033], [9.678, 7.114, 7.484], [3.406, 5.016, 10.822], [4.391, 10.013, 10.92], [9.866, 4.404, 7.644], [3.114, 8.402, 9.261], [10.107, 2.144, 11.931], [4.779, 7.23, 7.318], [6.358, 0.833, 6.465], [9.198, 1.004, 11.237], [8.28, 4.0, 5.635], [10.03, 7.358, 5.921], [0.396, 3.266, 5.536], [7.738, 0.859, 7.363], [8.098, 3.64, 12.53], [0.888, 8.255, 5.795], [6.811, 3.658, 6.226], [9.798, 6.636, 10.597], [1.863, 9.687, 11.406], [4.859, 0.7, 7.181], [0.109, 4.376, 9.074], [3.474, 7.597, 11.729], [5.652, 2.66, 12.904], [3.263, 0.778, 7.615], [5.791, 3.112, 9.086], [6.452, 3.642, 10.478], [3.914, 7.117, 8.661], [10.159, 9.804, 7.499], [4.188, 1.052, 10.329], [6.037, 6.415, 6.676], [4.265, 3.652, 8.642], [0.251, 4.196, 13.03], [5.547, 1.542, 9.545], [1.624, 3.765, 9.121], [4.412, 6.249, 11.296], [0.844, 1.93, 6.341], [7.196, 6.24, 7.834], [6.655, 10.052, 5.484], [10.175, 5.834, 5.355], [3.642, 2.054, 11.394], [0.277, 5.916, 9.558], [2.39, 1.992, 6.904], [0.139, 7.852, 11.167], [3.173, 8.914, 10.815], [7.415, 8.677, 5.878], [9.724, 10.133, 12.006], [9.661, 3.701, 10.184], [3.065, 0.864, 9.185], [9.21, 0.554, 8.01], [8.287, 7.394, 8.253], [9.616, 3.892, 11.86], [6.299, 2.237, 5.62], [8.869, 8.301, 5.233], [0.488, 9.115, 12.047], [10.222, 1.77, 7.541], [0.698, 7.146, 15.896], [7.612, 1.334, 11.565], [6.866, 2.815, 11.86], [7.6, 8.695, 7.52], [9.178, 0.588, 9.64], [2.43, 9.941, 7.145], [0.838, 8.683, 15.123], [8.213, 1.168, 17.69], [8.002, 3.695, 18.763], [6.196, 4.939, 20.191], [6.243, 9.018, 23.755], [4.488, 7.191, 18.953], [4.765, 9.244, 18.937], [2.745, 9.02, 23.757], [1.204, 5.255, 17.85], [2.637, 0.041, 20.078], [1.051, 2.846, 14.202], [8.152, 9.087, 17.805], [4.49, 6.615, 21.753], [6.647, 7.352, 19.397], [10.261, 7.722, 19.191], [4.488, 2.617, 23.329], [9.741, 6.579, 23.714], [0.992, 9.34, 21.944], [2.742, 3.766, 23.767], [2.159, 9.481, 15.508], [6.239, 1.324, 23.7], [9.992, 1.817, 15.093], [2.742, 10.455, 22.224], [0.984, 1.369, 21.744], [6.244, 10.455, 22.227], [4.488, 1.364, 21.743], [2.962, 2.717, 13.818], [9.743, 10.459, 22.23], [9.743, 9.022, 23.762], [2.797, 5.08, 20.146], [4.493, 9.338, 21.938], [7.992, 1.368, 21.748], [4.493, 7.871, 23.334], [1.008, 9.405, 19.606], [7.742, 9.014, 19.685], [0.989, 2.617, 23.334], [1.669, 3.132, 17.536], [6.236, 3.766, 23.757], [1.107, 6.134, 19.641], [7.722, 1.913, 19.405], [9.628, 7.954, 17.285], [7.994, 7.871, 23.334], [9.782, 5.312, 20.132], [6.24, 5.206, 22.233], [2.74, 5.206, 22.239], [4.333, 0.681, 19.207], [8.595, 6.286, 17.466], [0.992, 7.873, 23.339], [9.74, 1.327, 23.704], [4.568, 5.289, 18.165], [1.282, 4.238, 15.69], [3.906, 0.184, 17.18], [9.742, 5.209, 22.24], [7.995, 6.617, 21.752], [10.016, 0.883, 16.797], [9.589, 10.125, 20.128], [6.545, 0.059, 20.048], [7.992, 4.091, 21.947], [7.996, 9.34, 21.942], [4.297, 7.739, 17.094], [2.742, 6.578, 23.71], [3.226, 2.551, 18.712], [2.738, 1.324, 23.695], [0.991, 4.093, 21.952], [6.245, 6.576, 23.704], [7.975, 5.574, 19.266], [0.623, 9.878, 17.792], [4.487, 4.088, 21.942], [7.99, 2.62, 23.334], [9.739, 3.768, 23.766], [4.51, 3.99, 19.58], [5.724, 2.278, 19.174], [0.988, 6.62, 21.756], [6.16, 2.266, 15.743], [6.84, 8.807, 11.777], [9.26, 5.643, 11.712], [0.101, 2.29, 18.173], [0.994, 5.615, 16.355], [2.583, 0.236, 16.295], [4.066, 2.556, 12.747], [5.423, 6.038, 12.471], [3.597, 6.247, 14.65], [7.836, 5.911, 14.206], [2.381, 7.745, 19.408], [0.734, 8.508, 13.531], [1.789, 1.572, 16.267], [4.317, 9.2, 17.433]]}, "structure_after_r2SCAN": {"cell_angstrom": [10.5, 10.5, 29.0], "elements": "Si O O Si O O Si O O O O O O O O O O O Si Si O Si O O O O Si Si O O Si O O Si Si O Si O Si Si O O O O Si Si O O O O O O O Si Si O O O Si Si Si O O Si O O O Si O O O Si O O O O Hf O O O O Hf O O O O Hf O O O O O O Hf O Hf O O Hf O O O O Hf Hf Hf Hf Hf O Hf Hf Hf Hf O Hf Hf Hf O Hf O O O O Hf O Hf O O O O O O O O O O Hf O O Hf O Hf O O Cs Cs O O Be Be Be O Cs Cs O O O Be", "tags": "00100110100011011001000010011011101100100111100001101101110010010111010111121121111211222212122221221222112121112122112211122111221212221122211211111111111111", "positions_angstrom": [[9.808, 4.388, 6.029], [6.827, 3.411, 7.823], [10.095, 10.249, 15.495], [0.954, 9.727, 6.477], [6.502, 7.398, 5.481], [4.958, 6.759, 9.887], [3.027, 4.535, 9.28], [2.878, 5.903, 8.385], [8.592, 7.497, 9.83], [0.759, 0.532, 5.491], [5.803, 4.938, 6.033], [9.678, 7.114, 7.484], [3.363, 5.002, 10.829], [4.157, 10.069, 11.004], [9.866, 4.404, 7.644], [3.147, 8.442, 9.163], [9.938, 2.123, 11.843], [4.779, 7.23, 7.318], [6.358, 0.833, 6.465], [9.051, 0.978, 11.194], [8.28, 4.0, 5.635], [10.03, 7.358, 5.921], [0.396, 3.266, 5.536], [7.738, 0.859, 7.363], [7.996, 3.579, 12.569], [0.888, 8.255, 5.795], [6.811, 3.658, 6.226], [9.702, 6.63, 10.718], [1.543, 9.535, 10.997], [4.859, 0.7, 7.181], [0.084, 4.429, 9.09], [3.292, 7.621, 11.653], [5.531, 2.684, 12.834], [3.263, 0.778, 7.615], [5.776, 3.105, 9.082], [6.442, 3.652, 10.46], [3.914, 7.117, 8.661], [10.159, 9.804, 7.499], [4.052, 1.107, 10.368], [6.037, 6.415, 6.676], [4.265, 3.652, 8.642], [0.139, 4.241, 12.889], [5.448, 1.557, 9.61], [1.594, 3.81, 9.122], [4.287, 6.276, 11.332], [0.844, 1.93, 6.341], [7.196, 6.24, 7.834], [6.655, 10.052, 5.484], [10.175, 5.834, 5.355], [3.459, 2.116, 11.406], [0.246, 5.964, 9.684], [2.39, 1.992, 6.904], [-0.109, 7.657, 11.757], [3.018, 8.924, 10.707], [7.415, 8.677, 5.878], [9.542, 10.084, 11.935], [9.605, 3.701, 10.122], [2.999, 0.889, 9.173], [9.21, 0.554, 8.01], [8.287, 7.394, 8.253], [9.478, 3.812, 11.792], [6.299, 2.237, 5.62], [8.869, 8.301, 5.233], [0.366, 9.16, 12.015], [10.222, 1.77, 7.541], [0.936, 8.18, 15.947], [7.468, 1.301, 11.528], [6.778, 2.797, 11.838], [7.6, 8.695, 7.52], [9.088, 0.561, 9.618], [2.43, 9.941, 7.145], [1.044, 9.667, 15.035], [8.035, 2.183, 18.18], [7.915, 5.04, 18.733], [6.083, 6.382, 20.091], [6.191, 10.197, 23.703], [4.644, 8.429, 18.923], [4.749, 10.464, 19.017], [2.693, 10.2, 23.705], [1.122, 6.27, 17.837], [2.609, 1.212, 20.044], [1.218, 3.653, 14.424], [8.439, 10.42, 17.467], [4.438, 7.795, 21.701], [6.849, 8.814, 19.286], [10.336, 8.834, 19.028], [4.436, 3.797, 23.277], [9.689, 7.758, 23.662], [0.94, 10.519, 21.892], [2.689, 4.945, 23.715], [2.3, 10.568, 15.427], [6.187, 2.504, 23.648], [10.021, 2.75, 15.37], [2.69, 11.634, 22.172], [0.932, 2.549, 21.692], [6.192, 11.635, 22.175], [4.435, 2.544, 21.691], [2.997, 3.259, 13.771], [9.691, 11.639, 22.178], [9.691, 10.202, 23.71], [2.706, 6.202, 20.14], [4.44, 10.517, 21.886], [7.94, 2.548, 21.696], [4.441, 9.051, 23.282], [1.066, 10.493, 19.533], [7.752, 10.63, 19.329], [0.937, 3.797, 23.282], [1.582, 4.158, 17.562], [6.184, 4.946, 23.705], [1.092, 7.268, 19.565], [7.561, 3.382, 19.626], [9.753, 8.98, 17.12], [7.942, 9.051, 23.282], [9.75, 6.509, 20.1], [6.188, 6.385, 22.181], [2.688, 6.386, 22.187], [4.328, 1.922, 19.266], [8.538, 7.49, 17.386], [0.94, 9.053, 23.287], [9.688, 2.506, 23.652], [4.408, 6.545, 18.069], [1.399, 5.282, 15.628], [3.967, 1.372, 17.212], [9.69, 6.388, 22.188], [7.943, 7.797, 21.7], [9.778, 1.793, 17.014], [9.61, 11.194, 20.06], [6.372, 1.416, 20.078], [7.94, 5.271, 21.895], [7.944, 10.52, 21.89], [4.612, 9.014, 17.076], [2.69, 7.758, 23.658], [3.16, 3.736, 18.744], [2.686, 2.504, 23.643], [0.939, 5.272, 21.9], [6.193, 7.755, 23.652], [7.967, 6.934, 19.252], [0.718, 11.0, 17.721], [4.435, 5.268, 21.89], [7.938, 3.799, 23.282], [9.687, 4.948, 23.714], [4.405, 5.276, 19.498], [5.62, 3.628, 19.238], [0.936, 7.8, 21.704], [5.661, 3.239, 15.588], [6.686, 8.832, 11.63], [8.994, 5.543, 11.612], [0.036, 3.241, 18.192], [1.149, 6.642, 16.326], [2.664, 1.32, 16.279], [3.962, 2.791, 12.653], [5.247, 6.12, 12.561], [3.899, 7.502, 14.68], [8.134, 6.006, 14.172], [2.444, 8.861, 19.343], [1.039, 9.215, 13.499], [1.996, 2.717, 16.292], [4.448, 10.447, 17.482]]}, "run_times": ["melt and quench of 2 cells with the learned potential PET-MAD, 64 runs (158 atoms): 2,095 to 4,221 s each on 4 vCPUs (AMD EPYC, Intel Xeon).", "r²SCAN relaxation, 125 runs (158 atoms): 93 to 1,151 s each on 16 vCPUs (AMD EPYC, Intel Xeon).", "HSE06 single point, 4 runs (158 atoms): 336 to 896 s each on 16 vCPUs (AMD EPYC, Intel Xeon)."]}